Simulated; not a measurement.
{"formula": "C6H10N20O6", "space_group": "P-1", "property": "relaxed structure and formation energy", "method": {"name": "r²SCAN+rVV10", "program": "dft", "known_error": "On molecular and organic crystals with hydrogen in our tests, none with a Hubbard U, it put 14 formation energies 0.1 eV per atom below their measured enthalpies, and made volumes 5% too small, on average. Its competing phases and elements may have used any of our builds. Put on one zero, their energies agreed within 0.13 meV per atom in nine of ten, but about one magnetic run in fifty ended in another state."}, "notes": ["The hull is built from a list of measured and predicted phases of these elements, in the same method. Most of those were relaxed by a learned potential and then loosely by DFT, which in a few left the potential's cell as it was.", "The formation energy leaves out zero-point energy, which matters with so much hydrogen, and in our tests those of compounds rich in N–H bonds lay 0.06 to 0.19 eV per atom below their measured enthalpies.", "The cohesive energy is relative to free atoms, and not to free molecules.", "An organic compound can lie far above the hull and still keep, since its bonds change only over high barriers.", "The groups are judged by their atoms' distances, and leave out bonds to metals.", "A label such as C1 counts that element's sites, in the structure's order.", "The formation energy is relative to graphite, H₂ molecules, O₂ molecules and N₂ molecules.", "Our list of phases has no other structure of this formula, so none was compared."], "caution": "Some of these results are doubtful; see the notes after them.", "values": {"formation_energy_eV_per_atom": 0.009, "energy_above_hull_meV_per_atom": 489, "cohesive_energy_eV_per_atom": 4.34, "band_gap_eV": 1.79, "gap_is_direct": false, "least_direct_gap_eV": 1.81, "density_g_per_cm3": 1.9, "volume_Å3_per_atom": 9.51, "magnetic_order": "none", "covalent_groups_of_non_metals_per_formula_unit": {"C4H10N10": 1, "CN5O3": 2}, "dimensions_of_bonding": 0, "is_polar": false, "nearest_neighbours_Å": {"H–N": 1.01, "O–N": 1.22, "C–N": 1.31, "N–N": 1.31}, "neighbours": {"C1": "2 N at 1.31 and 1.38 Å and 1 C at 1.43 Å", "C2": "3 N (1 at 1.33, 1 at 1.34 and 1 at 1.42 Å)", "C3": "3 N (1 at 1.31, 1 at 1.34 and 1 at 1.36 Å)", "H1": "1 N at 1.04 Å, facing 1 O at 1.71 Å (N–H···O 166°)", "H2": "1 N at 1.02 Å, facing 1 O at 2.14 Å (N–H···O 159°)", "H3": "1 N at 1.02 Å, facing 1 O at 1.89 Å (N–H···O 167°)", "H4 and H5": "1 N at 1.01 to 1.02 Å, facing 1 O at 2.27 Å (N–H···O 147 to 166°)", "O1, O2 and O3": "1 N at 1.22 to 1.27 Å", "N1": "1 H at 1.04 Å, 1 C at 1.34 Å and 1 N at 1.36 Å (C–N–N 112°)", "N2": "1 O at 1.27 Å and 2 N at 1.32 and 1.36 Å", "N3, N4 and N8": "1 N at 1.31 to 1.36 Å and 1 C at 1.31 to 1.34 Å (N–N–C 100 to 106°)", "N5": "2 N at 1.31 and 1.36 Å (106° apart)", "N6": "2 C at 1.36 and 1.38 Å and 1 N at 1.39 Å", "N7": "2 O at 1.22 and 1.24 Å (124° apart) and 1 C at 1.42 Å", "N9": "2 H at 1.01 and 1.02 Å (120° apart) and 1 C at 1.31 Å", "N10": "2 H at 1.02 Å (109° apart) and 1 N at 1.39 Å"}, "lowest_mixture_of_other_formulas": [{"formula": "NH4HCO3", "space_group": "Pccn", "share_of_atoms": 0.476, "formation_energy_eV_per_atom": -0.965, "structure_is_from": "the Materials Project"}, {"formula": "N2", "space_group": "P4_2/mnm", "share_of_atoms": 0.429, "formation_energy_eV_per_atom": -0.047, "structure_is_from": "the Materials Project"}, {"formula": "C", "share_of_atoms": 0.095}], "energy_above_that_mixture_meV_per_atom": 489}, "measured": ["Measured at 173 K: a = 6.657 Å, b = 8.374 Å, c = 8.594 Å, α = 88.18°, β = 68.66° and γ = 69.43° (Journal of Materials Chemistry A, 2015; COD 7235811). The relaxed volume is 3.8% smaller. In the measured cell, the relaxed fractional coordinates put every atom but H within 0.09 Å of its measured place, and every H within 0.19 Å. A measured place of H is often rough, above all where it was found with X-rays, which hardly see H and put it too near the atom that it is bonded to.", "Measured: volume 9.89 Å³/atom (173 K, diffraction)."], "structure": {"cell": {"a": 6.608, "b": 8.267, "c": 8.414, "alpha": 86.25, "beta": 70.73, "gamma": 67.4}, "sites": [["C", "2i", 0.0372, 0.4145, 0.4604], ["C", "2i", 0.224, 0.6025, 0.0116], ["C", "2i", 0.2664, 0.1498, 0.3425], ["H", "2i", 0.0166, 0.8972, 0.6818], ["H", "2i", 0.4124, 0.3399, 0.562], ["H", "2i", 0.3939, 0.001, 0.7086], ["H", "2i", 0.4468, 0.9038, 0.2275], ["H", "2i", 0.4831, 0.6205, 0.6382], ["O", "2i", 0.0901, 0.0702, 0.7008], ["O", "2i", 0.2272, 0.3269, 0.0239], ["O", "2i", 0.4474, 0.3923, 0.795], ["N", "2i", 0.0481, 0.1879, 0.3492], ["N", "2i", 0.0497, 0.8201, 0.1752], ["N", "2i", 0.0601, 0.6591, 0.1625], ["N", "2i", 0.0969, 0.6484, 0.576], ["N", "2i", 0.202, 0.8602, 0.041], ["N", "2i", 0.264, 0.2943, 0.4122], ["N", "2i", 0.3026, 0.43, 0.9393], ["N", "2i", 0.3114, 0.719, 0.9366], ["N", "2i", 0.4522, 0.006, 0.283], ["N", "2i", 0.4594, 0.2957, 0.44]], "relaxed_in": "r²SCAN+rVV10", "before_relaxation": {"source": "a measured one from the Crystallography Open Database", "space_group": "P-1", "cell": {"a": 6.657, "b": 8.374, "c": 8.594, "alpha": 88.18, "beta": 68.66, "gamma": 69.43}, "sites": [["C", "2i", 0.0349, 0.414, 0.4615], ["C", "2i", 0.2212, 0.6021, 0.0161], ["C", "2i", 0.2567, 0.1499, 0.3487], ["H", "2i", 0.012, 0.883, 0.672], ["H", "2i", 0.408, 0.336, 0.547], ["H", "2i", 0.418, 0.004, 0.705], ["H", "2i", 0.436, 0.922, 0.243], ["H", "2i", 0.478, 0.643, 0.634], ["O", "2i", 0.103, 0.0647, 0.7002], ["O", "2i", 0.2208, 0.3296, 0.0315], ["O", "2i", 0.4467, 0.387, 0.7995], ["N", "2i", 0.0426, 0.1864, 0.3548], ["N", "2i", 0.0435, 0.8217, 0.1745], ["N", "2i", 0.0513, 0.6619, 0.1657], ["N", "2i", 0.0996, 0.6481, 0.5735], ["N", "2i", 0.1991, 0.8567, 0.0419], ["N", "2i", 0.257, 0.2944, 0.4158], ["N", "2i", 0.3002, 0.4274, 0.9443], ["N", "2i", 0.3143, 0.7114, 0.9374], ["N", "2i", 0.4387, 0.0073, 0.291], ["N", "2i", 0.4519, 0.2962, 0.4419]]}}, "notes_on_the_results": {"notes": ["DFT reaches this structure both by itself and after a learned potential has taken the relaxation's first steps. No distortion of lower symmetry was looked for, except any that an order of spins or orbitals brings, so the crystal may be unstable against one.", "The strongest bonds, judged by their lengths, form separate C₄H₁₀N₁₀ and CN₅O₃ groups, and the shortest contact between those is H–O at 1.71 Å. Between atoms other than H it is O–N at 2.73 Å.", "No moments survive from a start with parallel spins.", "The band gap is indirect, from the zone-boundary point k = (0.5, 0, 0) to the zone-boundary point k = (0.5, 0, 0.5). The least direct gap lies at the zone-boundary point k = (0.5, 0, 0). Here k is in the reciprocal axes of the conventional cell.", "In our tests on crystals of molecules, so narrow a gap in r²SCAN+rVV10 was typically 25 to 40% narrower than HSE06's, which may itself be too narrow."]}, "run_times": {"relaxation_and_ground_state": ["r²SCAN+rVV10 single point, 2 runs (42 atoms, spin-polarised): 10 s (24 k-points) and 14 s (36 k-points) on 16 vCPUs (AMD EPYC).", "r²SCAN+rVV10 relaxation, 5 runs (42 atoms): from 12 s (36 k-points, 2 steps) to 50 s (24 k-points, 19 steps) on 16 vCPUs (AMD EPYC), summing to 2.0 min.", "r²SCAN+rVV10 single point with band energies, 2 runs (42 atoms, 36 k-points): 11 s (bands at 14 k-points) and 17 s (bands at 78 k-points) on 16 vCPUs.", "Together these used 46 vCPU-minutes."]}}